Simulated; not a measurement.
{"material": "amorphous SiO₂/largely crystalline HfO₂ with an oxide layer of 75% Lu and 25% V", "family": "dipole layers between amorphous silica and largely crystalline hafnia", "design": {"dopant": "Lu", "codopant": "V", "share": 25}, "added_cations_1e14_per_cm2": {"Lu": 5.44, "V": 1.81}, "method": "Learned potentials made this structure. NEP89 quenched the two films, and PET-MAD relaxed them, and then, with every mass set to 25 u, melted the middle of the stack at 5000 K, held it at 3200 K for 4.5 ps, cooled it to 1400 K in 9 ps and then to 100 K, and relaxed it. r²SCAN at 500 eV (PAW, Γ point, dipole correction) then relaxed it for up to 12 steps, towards 0.12 eV/Å. Atoms tagged 0 stayed where the potentials put them, and those tagged 2 moved as one body. The undoped stacks' and crystalline oxides' values were calculated beforehand in the DFT code, with the same PAW files. A threshold shift is the vacuum step of a blank, which is the same stack with a layer of HfO₂, less this stack's.", "check_against_measurements": "This method missed its check: for six elements, differences between mean shifts were 0.32 V off, where 0.25 was allowed and predicting no change gives 0.44. That supports a large change's direction, and not its size. The other quantities are unchecked. No measured shift was compared for Lu. No measured shift was compared for V.", "limits": "There is no silicon channel, gate metal or fixed charge, and the layer was put at the interface by hand. The potentials have no explicit long-range electrostatics. PET-MAD's energies favour large dipoles more than r²SCAN's do, so it probably exaggerates differences between layers. The slab's free faces can set its gap. The melt's height is fixed by an assumed volume for each oxide, which the added thickness mostly repeats.", "note": "This is one small glass. Its step scatters from glass to glass by 0.6 to 1.2 V, depending on the layer, so only the mean of many is a prediction. A state's shares are as the DFT code divides it among the atoms, and another division would give other shares.", "zero_of_the_shifts": "The blank only adds HfO₂ to HfO₂, which should shift nothing, yet its vacuum step lies 0.26 ± 0.05 V from that of the stack with no layer, for an unknown cause. So the zero of these shifts is unsure by about that much, and those from the blank were mostly more negative than the measured ones. This layer's mean shift is negative from the blank and positive from the stack with no layer, so the calculation doesn't show which way it moves a threshold.", "threshold_shift_of_all_cells_V": {"mean": -0.107, "standard_error": 0.081, "cells": 127, "mean_from_the_stack_with_no_layer": 0.166}, "r2SCAN": {"vacuum_step_hafnia_less_silica_eV": -0.685, "slab_gap_eV": 2.459, "highest_filled_state_shares": {"O": 0.93, "Si": 0.0, "Hf": 0.03, "Lu": 0.03, "V": 0.0}, "lowest_empty_state_shares": {"O": 0.22, "Si": 0.0, "Hf": 0.03, "Lu": 0.02, "V": 0.73}, "threshold_shift_V": -1.318, "largest_force_left_eV_per_angstrom": 0.092, "dopants": {"Lu": {"effective_coordination_number": 5.48, "oxygen_bond_angstrom": 2.232, "share_of_its_oxygens_on_Si": 0.52, "share_of_its_oxygens_on_Hf": 0.52}, "V": {"effective_coordination_number": 3.79, "oxygen_bond_angstrom": 1.723, "share_of_its_oxygens_on_Si": 0.0, "share_of_its_oxygens_on_Hf": 0.78}}, "Si_O_Si_bridges": 41, "oxygens_on_one_Si": 14, "O_O_bonds": 0}, "structure_from_the_learned_potentials": {"cell_angstrom": [10.5, 10.5, 30.0], "elements": "O O Si O Si Si Si O O O O Si O O O O O O O Si O Si O Si O Si Si O O Si O Si O O O O O Si O O Si O Si Si O O Si O O O O Si Si O O O Si O Si O O O O O O O O Si O Si Si O Hf O O Hf O Hf O O Hf O Hf O O O O O Hf Hf O O Hf O O O O Hf O O Hf O O O O O O O Hf Hf O O O O Hf O Hf O Hf Hf O O Hf Hf Hf O O Hf O O Hf O Hf O O O O Hf O Hf O O O O Lu V O Lu O V Lu O Lu O Lu O O O O O O O O O Lu O", "tags": "0111000110110110100101010110110110111100010001011111101100011000100111012211111112222121122112112121121111221221212222211222112122222111221121211111111111111111111111", "positions_angstrom": [[1.367, 3.552, 9.248], [1.133, 5.011, 11.492], [6.93, 4.796, 9.729], [2.769, 4.383, 13.86], [2.68, 0.043, 7.453], [1.785, 3.06, 7.752], [7.221, 2.867, 6.137], [4.542, 9.249, 13.187], [8.937, 9.028, 10.993], [1.906, 1.447, 7.685], [6.593, 9.009, 11.809], [3.727, 7.952, 12.451], [5.672, 4.278, 8.84], [0.579, 9.914, 12.161], [4.418, 6.541, 12.418], [3.459, 10.0, 8.799], [0.843, 10.359, 14.614], [0.466, 3.497, 6.827], [2.461, 7.602, 8.779], [1.822, 9.926, 15.933], [6.526, 1.433, 5.736], [0.009, 5.926, 12.234], [8.234, 2.994, 7.489], [7.581, 9.798, 10.776], [9.153, 5.465, 6.759], [5.48, 5.326, 12.308], [7.806, 1.241, 12.892], [6.089, 9.77, 6.97], [6.533, 0.47, 13.677], [6.183, 9.339, 13.354], [8.081, 5.749, 9.078], [0.005, 8.84, 11.025], [10.156, 2.889, 11.217], [5.876, 3.805, 6.35], [3.178, 0.008, 15.228], [0.219, 7.301, 11.39], [6.306, 5.641, 10.958], [1.131, 3.519, 10.865], [10.291, 7.312, 8.072], [7.688, 7.738, 7.548], [4.943, 3.433, 7.661], [9.157, 0.692, 13.554], [8.811, 6.591, 7.88], [9.366, 3.856, 6.607], [3.839, 0.305, 6.306], [3.635, 8.541, 10.933], [5.399, 0.698, 6.702], [2.289, 2.717, 11.686], [9.062, 5.163, 11.99], [4.684, 3.924, 12.145], [2.369, 8.019, 13.252], [9.334, 7.755, 17.872], [8.74, 3.606, 11.608], [5.242, 8.067, 8.76], [7.729, 3.54, 10.36], [1.848, 8.332, 16.038], [3.756, 8.474, 9.331], [8.5, 3.417, 5.218], [6.584, 8.789, 8.137], [3.78, 1.801, 13.479], [0.038, 6.096, 13.839], [1.533, 9.385, 7.157], [3.312, 3.668, 7.45], [7.314, 9.8, 9.186], [7.939, 7.864, 18.721], [0.505, 9.265, 9.55], [5.182, 1.82, 7.892], [10.147, 9.924, 13.594], [7.968, 2.846, 12.853], [3.366, 3.263, 12.89], [1.046, 8.33, 8.336], [7.65, 0.809, 11.334], [8.377, 9.591, 23.248], [4.879, 0.527, 24.775], [4.352, 1.61, 17.692], [1.008, 10.374, 19.188], [1.33, 9.201, 21.058], [5.058, 5.617, 19.276], [6.737, 4.472, 19.132], [5.06, 1.69, 20.341], [10.152, 2.988, 20.622], [10.125, 5.459, 22.966], [1.373, 4.34, 23.252], [3.127, 0.203, 22.964], [3.126, 5.45, 22.957], [2.949, 9.054, 18.974], [10.127, 0.208, 22.956], [4.192, 6.56, 15.368], [1.332, 5.366, 18.738], [6.627, 6.926, 24.349], [1.375, 0.525, 24.776], [3.173, 6.434, 19.19], [4.46, 0.004, 19.17], [1.373, 2.967, 24.726], [9.897, 6.241, 17.879], [8.5, 2.739, 16.78], [4.872, 2.969, 24.73], [5.565, 5.137, 15.554], [3.125, 2.925, 22.77], [8.342, 6.761, 20.914], [6.615, 3.015, 20.563], [8.374, 5.779, 24.782], [4.559, 9.462, 21.046], [10.319, 3.957, 18.878], [1.037, 6.596, 20.383], [10.47, 1.159, 20.236], [10.126, 8.182, 22.769], [6.626, 8.18, 22.765], [6.907, 8.177, 20.61], [10.127, 6.929, 24.354], [4.876, 5.777, 24.771], [5.149, 7.015, 20.7], [10.127, 2.932, 22.768], [7.722, 1.94, 19.257], [3.127, 6.924, 24.345], [3.126, 8.176, 22.761], [10.128, 1.675, 24.35], [6.628, 0.208, 22.958], [6.627, 1.673, 24.354], [3.234, 2.739, 20.631], [8.466, 9.353, 21.178], [8.378, 0.525, 24.776], [1.376, 9.59, 23.247], [3.127, 1.674, 24.354], [9.984, 7.814, 20.794], [5.094, 3.148, 15.731], [8.376, 8.221, 24.722], [3.088, 7.943, 20.654], [4.876, 8.218, 24.719], [8.378, 2.967, 24.724], [4.876, 4.336, 23.251], [6.627, 5.455, 22.96], [8.377, 4.342, 23.254], [2.642, 1.015, 19.842], [4.764, 9.54, 17.096], [6.987, 0.361, 16.709], [1.379, 8.219, 24.72], [4.878, 9.59, 23.248], [1.448, 3.811, 21.105], [6.641, 8.811, 17.337], [1.378, 5.778, 24.778], [9.399, 8.568, 13.727], [6.621, 2.928, 22.773], [8.393, 3.81, 21.185], [3.497, 7.531, 17.22], [8.172, 1.332, 17.66], [9.5, 0.425, 17.896], [5.049, 0.967, 15.697], [1.511, 0.194, 17.279], [3.747, 3.22, 17.239], [8.388, 6.998, 14.651], [6.38, 5.397, 13.652], [2.084, 6.22, 14.764], [10.385, 8.598, 18.81], [2.657, 0.062, 13.211], [4.84, 4.181, 20.993], [5.587, 7.137, 17.933], [4.583, 4.865, 17.393], [6.342, 9.656, 19.164], [8.716, 8.223, 16.446], [6.674, 8.406, 14.548], [7.436, 5.602, 16.15], [2.461, 3.071, 16.343], [1.903, 5.885, 16.941], [8.442, 4.59, 17.831], [2.922, 3.763, 18.896]]}, "structure_after_r2SCAN": {"cell_angstrom": [10.5, 10.5, 30.0], "elements": "O O Si O Si Si Si O O O O Si O O O O O O O Si O Si O Si O Si Si O O Si O Si O O O O O Si O O Si O Si Si O O Si O O O O Si Si O O O Si O Si O O O O O O O O Si O Si Si O Hf O O Hf O Hf O O Hf O Hf O O O O O Hf Hf O O Hf O O O O Hf O O Hf O O O O O O O Hf Hf O O O O Hf O Hf O Hf Hf O O Hf Hf Hf O O Hf O O Hf O Hf O O O O Hf O Hf O O O O Lu V O Lu O V Lu O Lu O Lu O O O O O O O O O Lu O", "tags": "0111000110110110100101010110110110111100010001011111101100011000100111012211111112222121122112112121121111221221212222211222112122222111221121211111111111111111111111", "positions_angstrom": [[1.367, 3.552, 9.248], [1.171, 4.987, 11.478], [6.94, 4.79, 9.728], [2.81, 4.366, 13.804], [2.68, 0.043, 7.453], [1.785, 3.06, 7.752], [7.221, 2.867, 6.137], [4.578, 9.242, 13.171], [8.933, 8.895, 10.944], [1.906, 1.447, 7.685], [6.599, 9.012, 11.766], [3.752, 7.957, 12.436], [5.672, 4.278, 8.84], [0.568, 9.919, 12.136], [4.448, 6.553, 12.369], [3.459, 10.0, 8.799], [0.895, 10.323, 14.602], [0.466, 3.497, 6.827], [2.461, 7.602, 8.779], [1.914, 9.898, 15.89], [6.526, 1.433, 5.736], [0.052, 5.91, 12.202], [8.234, 2.994, 7.489], [7.63, 9.767, 10.762], [9.153, 5.465, 6.759], [5.505, 5.336, 12.276], [7.871, 1.22, 12.889], [6.089, 9.77, 6.97], [6.579, 0.444, 13.635], [6.218, 9.317, 13.316], [8.081, 5.749, 9.078], [0.014, 8.816, 11.024], [10.177, 2.871, 11.206], [5.876, 3.805, 6.35], [3.239, 0.008, 15.16], [0.293, 7.28, 11.364], [6.335, 5.665, 10.934], [1.154, 3.496, 10.864], [10.291, 7.312, 8.072], [7.688, 7.738, 7.548], [4.943, 3.433, 7.661], [9.205, 0.685, 13.596], [8.811, 6.591, 7.88], [9.366, 3.856, 6.607], [3.839, 0.305, 6.306], [3.64, 8.574, 10.928], [5.399, 0.698, 6.702], [2.323, 2.69, 11.658], [9.1, 5.156, 11.952], [4.717, 3.934, 12.079], [2.39, 8.014, 13.222], [9.426, 7.69, 17.786], [8.765, 3.595, 11.596], [5.242, 8.067, 8.76], [7.735, 3.533, 10.358], [1.957, 8.306, 15.985], [3.756, 8.474, 9.331], [8.5, 3.417, 5.218], [6.584, 8.789, 8.137], [3.862, 1.798, 13.412], [0.075, 6.075, 13.807], [1.533, 9.385, 7.157], [3.312, 3.668, 7.45], [7.314, 9.8, 9.186], [8.047, 7.825, 18.647], [0.505, 9.265, 9.55], [5.182, 1.82, 7.892], [10.185, 9.906, 13.598], [8.01, 2.828, 12.843], [3.421, 3.253, 12.841], [1.046, 8.33, 8.336], [7.79, 0.766, 11.33], [8.463, 9.464, 23.158], [4.965, 0.399, 24.685], [4.443, 1.56, 17.625], [1.104, 10.29, 19.132], [1.418, 9.1, 20.971], [5.12, 5.511, 19.216], [6.79, 4.364, 19.02], [5.159, 1.594, 20.262], [10.244, 2.894, 20.533], [10.21, 5.332, 22.876], [1.458, 4.213, 23.162], [3.213, 0.076, 22.873], [3.211, 5.323, 22.867], [3.054, 8.963, 18.895], [10.213, 0.081, 22.865], [4.27, 6.527, 15.295], [1.409, 5.28, 18.656], [6.713, 6.799, 24.258], [1.461, 0.398, 24.686], [3.243, 6.341, 19.127], [4.549, -0.068, 19.101], [1.458, 2.84, 24.636], [9.967, 6.169, 17.818], [8.626, 2.674, 16.649], [4.958, 2.841, 24.64], [5.634, 5.1, 15.518], [3.21, 2.797, 22.68], [8.406, 6.662, 20.818], [6.713, 2.915, 20.459], [8.46, 5.652, 24.692], [4.655, 9.356, 20.962], [10.416, 3.857, 18.784], [1.097, 6.487, 20.301], [10.545, 1.065, 20.154], [10.211, 8.055, 22.679], [6.712, 8.053, 22.675], [6.98, 8.092, 20.519], [10.212, 6.802, 24.264], [4.962, 5.65, 24.681], [5.234, 6.91, 20.617], [10.213, 2.805, 22.678], [7.835, 1.876, 19.123], [3.213, 6.796, 24.254], [3.212, 8.049, 22.671], [10.214, 1.548, 24.26], [6.714, 0.08, 22.868], [6.713, 1.546, 24.263], [3.328, 2.646, 20.55], [8.544, 9.252, 21.084], [8.463, 0.398, 24.686], [1.462, 9.463, 23.157], [3.212, 1.546, 24.264], [10.047, 7.707, 20.7], [5.173, 3.106, 15.671], [8.462, 8.093, 24.631], [3.172, 7.853, 20.572], [4.961, 8.091, 24.629], [8.464, 2.84, 24.633], [4.962, 4.208, 23.161], [6.713, 5.328, 22.87], [8.462, 4.215, 23.163], [2.74, 0.918, 19.786], [4.856, 9.482, 16.998], [7.083, 0.298, 16.624], [1.464, 8.092, 24.63], [4.963, 9.462, 23.157], [1.541, 3.706, 21.014], [6.728, 8.74, 17.264], [1.464, 5.651, 24.687], [9.441, 8.545, 13.678], [6.707, 2.801, 22.682], [8.48, 3.708, 21.083], [3.592, 7.478, 17.178], [8.294, 1.262, 17.53], [9.606, 0.336, 17.77], [5.132, 0.916, 15.654], [1.631, 0.161, 17.242], [3.826, 3.164, 17.149], [8.444, 6.924, 14.575], [6.423, 5.386, 13.603], [2.147, 6.212, 14.727], [10.487, 8.524, 18.718], [2.689, 0.089, 13.156], [4.933, 4.077, 20.909], [5.679, 7.069, 17.881], [4.616, 4.83, 17.31], [6.42, 9.58, 19.076], [8.796, 8.142, 16.361], [6.739, 8.371, 14.482], [7.515, 5.536, 16.094], [2.524, 3.01, 16.27], [1.97, 5.845, 16.871], [8.532, 4.491, 17.754], [3.028, 3.682, 18.822]]}, "run_times": ["melt and quench of 2 cells with the learned potential PET-MAD, 64 runs (166 atoms): 2,154 to 5,784 s each on 4 vCPUs (AMD EPYC, Intel Xeon).", "r²SCAN relaxation, 128 runs (166 atoms): 105 to 1,331 s each on 16 vCPUs (AMD EPYC, Intel Xeon).", "HSE06 single point, 4 runs (166 atoms): 448 to 877 s each on 16 vCPUs (AMD EPYC, Intel Xeon)."]}